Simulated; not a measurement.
{"formula": "Ca2RhAg3", "space_group": "R-3m", "property": "relaxed structure and formation energy", "method": {"name": "r²SCAN", "program": "dft", "known_error": "On alloys and other crystals with few anions or none in our tests, it missed measured formation enthalpies by 0.05 eV per atom and volumes by 1.5% on average. Its competing phases and elements may have used any of our builds. Put on one zero, their energies agreed within 0.13 meV per atom in nine of ten, but about one magnetic run in fifty ended in another state."}, "notes": ["A learned potential took the relaxation's first steps, and DFT finished it. No distortion of lower symmetry was looked for, except any that an order of spins or orbitals brings, so the crystal may be unstable against one.", "The hull is built from a list of measured and predicted phases of these elements, in the same method. Most of those were relaxed by a learned potential and then loosely by DFT, which in a few left the potential's cell as it was.", "In our tests the cohesive energies of 22 transition metals missed by 0.4 eV per atom on average, and a compound carries its elements' errors in proportion.", "The states at the Fermi level are averaged over about 0.1 eV.", "The formation energy is relative to fcc Ca, fcc Rh and fcc Ag.", "Our list of phases has no other structure of this formula, so none was compared."], "structure": {"cell": {"a": 5.505, "c": 14.012}, "sites": [["Ca", "6c", 0, 0, 0.3715], ["Rh", "3a", 0, 0, 0], ["Ag", "9d", 0.5, 0, 0.5]], "relaxed_in": "r²SCAN", "before_relaxation": {"source": "a guess, made by putting other elements into another crystal's structure, and relaxing or resizing it with learned potentials", "space_group": "R-3m", "cell": {"a": 5.532, "c": 13.899}, "sites": [["Ca", "6c", 0, 0, 0.3714], ["Rh", "3a", 0, 0, 0], ["Ag", "9d", 0.5, 0, 0.5]]}}, "values": {"formation_energy_eV_per_atom": -0.294, "energy_above_hull_meV_per_atom": 28, "cohesive_energy_eV_per_atom": 3.33, "band_gap_eV": 0.0, "states_at_fermi_level_per_eV_per_atom": 0.36, "unenhanced_sommerfeld_coefficient_mJ_per_K2_per_mol_of_atoms": 0.85, "density_g_per_cm3": 6.86, "volume_Å3_per_atom": 20.43, "magnetic_order": "none", "dimensions_of_bonding": 3, "is_polar": false, "nearest_neighbours_Å": {"Ag–Ag": 2.75, "Rh–Ag": 2.82, "Ca–Rh": 3.22}, "neighbours": {"Ca": "3 Rh at 3.22 Å, 9 Ag (3 at 3.28 and 6 at 3.29 Å) and 4 Ca (3 at 3.35 and 1 at 3.60 Å)", "Rh": "6 Ag at 2.82 Å and 6 Ca at 3.22 Å [icosahedron]", "Ag": "4 Ag at 2.75 Å, 2 Rh at 2.82 Å and 6 Ca (2 at 3.28 and 4 at 3.29 Å) [icosahedron]"}, "lowest_mixture_of_other_formulas": [{"formula": "CaAg2", "space_group": "Imma", "share_of_atoms": 0.75, "formation_energy_eV_per_atom": -0.28, "structure_is_from": "the Materials Project"}, {"formula": "CaRh2", "space_group": "P6_3/mmc", "share_of_atoms": 0.25, "formation_energy_eV_per_atom": -0.448, "structure_is_by_analogy": true}], "energy_above_that_mixture_meV_per_atom": 28}, "notes_on_the_results": {"notes": ["The relaxed crystal is itself among the listed phases, one built by analogy with a form of Ca₂RhCu₃.", "No lower state came from starting with parallel or opposed spins."]}, "run_times": {"relaxation_and_ground_state": ["The learned potential PET-MAD, first guess at the structure, which DFT may not use (6 atoms): 20 s on 4 vCPUs (AMD EPYC).", "r²SCAN single point, 8 runs: from 6 s (6 atoms, 320 k-points, light settings) to 17 s (12 atoms, 200 k-points, spin-polarised, light settings) on 4 vCPUs (AMD EPYC), summing to 80 s.", "r²SCAN single point, 2 runs (12 atoms, spin-polarised, light settings): 14 s (160 k-points) and 14 s (200 k-points) on 16 vCPUs (AMD EPYC).", "r²SCAN relaxation (6 atoms, 7×7×7 k-mesh, 5 steps): 13 s on 4 vCPUs (AMD EPYC).", "r²SCAN relaxation (6 atoms, 9×9×9 k-mesh, 4 steps): 11 s on 16 vCPUs (AMD EPYC).", "r²SCAN single point with band energies (6 atoms, 7×7×7 k-mesh, bands at 189 k-points): 13 s on 4 vCPUs (AMD EPYC).", "Together these used 19 vCPU-minutes."]}}